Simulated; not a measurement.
{"formula": "NaLa2PaO6", "space_group": "R3", "property": "relaxed structure and formation energy", "method": {"name": "r²SCAN", "program": "dft", "known_error": "On compounds of Pa to Cm in our tests, with or without rVV10, it missed over 50 measured formation enthalpies by 0.07 to 0.08 eV per atom and 147 volumes by 2.2% on average. Its competing phases and elements may have used any of our builds. Put on one zero, their energies agreed within 0.13 meV per atom in nine of ten, but about one magnetic run in fifty ended in another state."}, "notes": ["A learned potential took the relaxation's first steps, and DFT finished it. No distortion of lower symmetry was looked for, except any that an order of spins or orbitals brings, so the crystal may be unstable against one.", "The values with spin–orbit coupling rest on a further run, with no atom moved. All the others leave it out. With Pa to Cm we haven't tested the coupling's effect on the formation energy against measurement, and it can differ much between functionals and between programs.", "The hull is built from a list of measured and predicted phases of these elements, in the same method. Most of those were relaxed by a learned potential and then loosely by DFT, which in a few left the potential's cell as it was.", "In our tests the cohesive energies of Th to Cm missed by up to 1 eV per atom.", "A label such as La1 counts that element's sites, in the structure's order.", "The formation energy is relative to bcc Na, double hcp La, tetragonal Pa and O₂ molecules.", "Our list of phases has no other structure of this formula, so none was compared.", "Few compounds of Pa have been made, so a missing competing phase is likelier than usual.", "Protactinium has no stable isotope, so this crystal is radioactive.", "Where empty 5f levels set the gap, that in r²SCAN can be far narrower than a hybrid functional's, and we haven't tested it against measurement.", "With spin–orbit coupling a gap in r²SCAN is usually too narrow, so it needn't be nearer the real one than the gap without."], "values": {"formation_energy_eV_per_atom": -3.459, "energy_above_hull_meV_per_atom": 93, "cohesive_energy_eV_per_atom": 6.69, "band_gap_eV": 3.87, "gap_is_direct": false, "least_direct_gap_eV": 3.9, "density_g_per_cm3": 6.35, "volume_Å3_per_atom": 16.41, "magnetic_order": "none", "formation_energy_with_spin_orbit_eV_per_atom": -3.471, "band_gap_with_spin_orbit_eV": 3.63, "least_direct_gap_with_spin_orbit_eV": 3.65, "dimensions_of_bonding": 3, "is_polar": true, "nearest_neighbours_Å": {"Pa–O": 2.18, "La–O": 2.37, "Na–O": 2.45}, "neighbours": {"Na": "6 O (3 at 2.45 and 3 at 2.54 Å) [NaO₆ octahedron, angles 80 to 105°]", "La1": "6 O (3 at 2.37 and 3 at 2.54 Å)", "La2": "6 O (3 at 2.40 and 3 at 2.54 Å) [LaO₆ octahedron, angles 68 to 110°]", "Pa": "6 O at 2.18 Å [PaO₆ octahedron, angles 81 to 102°]", "O1": "1 Pa at 2.18 Å, 2 La at 2.40 and 2.54 Å and 1 Na at 2.54 Å", "O2": "1 Pa at 2.18 Å, 2 La at 2.37 and 2.54 Å and 1 Na at 2.45 Å"}, "shortest_distances_of_other_pairs_Å": {"La–Pa": 3.37, "Na–La": 3.41}, "lowest_mixture_of_other_formulas": [{"formula": "LaPaO4", "space_group": "R-3m", "share_of_atoms": 0.4, "formation_energy_eV_per_atom": -3.987, "structure_is_by_analogy": true}, {"formula": "La2O3", "space_group": "P-3m1", "share_of_atoms": 0.333, "formation_energy_eV_per_atom": -3.683, "structure_is_from": "the Materials Project"}, {"formula": "Na3PaO4", "space_group": "Fmmm", "share_of_atoms": 0.267, "formation_energy_eV_per_atom": -2.733, "structure_is_by_analogy": true}], "energy_above_that_mixture_meV_per_atom": 93}, "structure": {"cell": {"a": 6.102, "c": 15.264}, "sites": [["Na", "3a", 0, 0, 0], ["La", "3a", 0, 0, 0.2236], ["La", "3a", 0, 0, 0.7285], ["Pa", "3a", 0, 0, 0.5074], ["O", "9b", 0.0085, 0.3776, 0.7783], ["O", "9b", 0.0626, 0.6638, 0.2682]], "relaxed_in": "r²SCAN", "before_relaxation": {"source": "a calculated one from the Alexandria database", "space_group": "R3", "cell": {"a": 6.132, "c": 15.59}, "sites": [["Na", "3a", 0, 0, 0], ["La", "3a", 0, 0, 0.2226], ["La", "3a", 0, 0, 0.728], ["Pa", "3a", 0, 0, 0.5111], ["O", "9b", 0.0059, 0.3705, 0.7828], ["O", "9b", 0.0684, 0.6729, 0.2711]]}}, "notes_on_the_results": {"notes": ["Through its 6 O, Na shares a face with 1 La, edges with 3 La, and corners with 3 La and 6 Pa. Through its 6 O, La1 shares a face with 1 Na, edges with 3 Pa, and corners with 3 Na and 6 La (La–O–La 121 to 127°). Through its 6 O, La2 shares a face with 1 Pa, edges with 3 Na, and corners with 6 La (La–O–La 121 to 127°) and 3 Pa. Through its 6 O, Pa shares a face with 1 La, edges with 3 La, and corners with 6 Na and 3 La.", "No moments survive from a start with parallel spins.", "The band gap is indirect, from the zone-boundary point k = (0, 0.5, 1) to the zone-boundary point k = (0.5, 0, 0.5). The least direct gap lies at a point near k = (0.43, 0, 0.14). Here k is in the reciprocal axes of the conventional cell."]}, "run_times": {"relaxation_and_ground_state": ["The learned potential PET-MAD, first guess at the structure, which DFT may not use (10 atoms): 11 s on 4 vCPUs (AMD EPYC).", "r²SCAN single point, 3 runs (10 atoms): from 9 s (50 k-points) to 25 s (6×6×6 k-mesh) on 4 vCPUs (Intel Xeon), summing to 53 s.", "r²SCAN relaxation (10 atoms, 4×4×4 k-mesh, 7 steps): 27 s on 4 vCPUs (Intel Xeon).", "r²SCAN single point with band energies, 2 runs (10 atoms, 4×4×4 k-mesh): 27 s (bands at 61 k-points) and 38 s (bands at 80 k-points) on 4 vCPUs (Intel Xeon).", "r²SCAN+SOC single point with band energies, 2 runs (10 atoms, 50 k-points): 10 s (bands at 11 k-points) and 22 s (with a search for the band edges over many further k-points) on 16 vCPUs (Intel Xeon).", "Together these used 19 vCPU-minutes."]}}